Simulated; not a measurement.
{"material": "amorphous Sn₃₇Ga₃₅In₂₈ oxide", "nominal_atomic_percent": {"Ga": 13.04, "In": 10.43, "O": 62.76, "Sn": 13.78}, "how_its_cells_were_made": "The learned potential PET-MAD-S 1.6 cooled 6 melts of about 102 atoms (starting temperature 3400 to 4000 K) at 75 to 89 K/ps, with its pressure corrected to DFT's, to 45% of their starting temperature, and then to 300 K in a few ps. VASP, in r²SCAN+rVV10 without spin, then relaxed each glass's atoms and volume at 0 K. Springs kept the hot anions from pairing. So fast a quench leaves more disorder than a real glass has, and the composition may really crystallise or unmix.", "cells": 6, "density": {"method": "The volume that VASP's r²SCAN+rVV10 gave after the learned potential's quench.", "known_error": "It was 4% from the measured density (root mean square) in 45 oxide glasses and dense films.", "g_per_cm3": 6.28}, "thermal_conductivity": {"method": "Calculated by the harmonic theory of Allen and Feldman, in r²SCAN+rVV10 without spin, by our plane-wave PAW DFT code. That relaxed each cell's atoms again at its volume, to 0.003 eV/Å, and found its force constants by perturbation theory, at 500 eV and Γ. They were interpolated to 4×4×4 wavevectors, with the long-ranged forces of the Born charges. A mode's diffusivity sums its couplings to the others by the heat flux, and we gave that sum's delta function a Gaussian's standard deviation of 1 to 1.1 meV, which is four spacings of the lower half of the modes. The modes have Bose–Einstein statistics, and the structure is frozen at every temperature. Anharmonicity, the long free paths of sound waves, any electrons' heat and a film's interfaces are left out.", "known_error": "It usually reads low, and it failed its check on films. For about 55 bulk oxide glasses at room temperature, it gave a median 0.8 of the measured value, and 0.65 to 1.1 for eight in ten. About a quarter of those were measured as diffusivities, which we multiplied by our own heat capacities. For 19 oxide and nitride films the median was 0.8 too, but that range was 0.5 to 1.6, and it predicted the changes between one laboratory's films no better than assuming none. In–Zn and In–Ga–Zn oxides read 0.45 to 0.75, and no oxide of Hf or Zr could be checked. Other temperatures are nearly unchecked, and the cold values can be much lower still, as Si₃N₄'s was at 100 K.", "numerical_tests": "In tests on three to fourteen oxide cells each, other k-points, a higher cutoff or HSE06 moved the value at 300 K by under 2%. Twice the atoms moved Al₂O₃'s by 2%, and SiO₂'s by −1 ± 8%. VASP's force constants, with our own sum, agreed within 3% in two cells.", "cautions": ["Some of these results are doubtful; see the notes after them."], "at_300_k_w_per_m_k": 0.8, "its_standard_error_over_the_cells": 0.02, "by_cell_at_300_k_w_per_m_k": {"1": 0.87, "2": 0.831, "3": 0.805, "4": 0.785, "5": 0.764, "6": 0.746}, "thermal_diffusivity_at_300_k_mm2_per_s": 0.319, "by_temperature_w_per_m_k": {"100 K": 0.438, "150 K": 0.581, "200 K": 0.681, "250 K": 0.751, "300 K": 0.8, "400 K": 0.861, "500 K": 0.894, "600 K": 0.914}, "notes_on_the_results": {"cautions": ["In cell 6, some interpolated modes away from Γ are imaginary, and are left out."]}}, "minimum_thermal_conductivity": {"method": "Cahill and Pohl's formula, for comparison, with the speeds of sound from Voigt's averages of VASP's r²SCAN+rVV10 elastic constants. For those a learned potential proposed how the ions follow a strain.", "known_error": "For about 75 oxides and nitrides, the value at 300 K was a median 1.0 times the measured one, and 0.7 to 1.6 for eight in ten. Such cells' Young's moduli average about a fifth under the measured ones, so the speeds are probably a tenth low.", "longitudinal_and_transverse_speeds_km_per_s": [5.15, 2.58], "at_300_k_w_per_m_k": 0.95, "at_high_temperature_w_per_m_k": 1.1}, "thermodynamics": {"method": "Our harmonic sums over the same r²SCAN+rVV10 modes of our DFT code, at constant volume.", "known_error": "They weren't checked against measurements. They leave out anharmonicity, expansion, the glass transition and the configurational entropy.", "heat_capacity_j_per_g_k": {"100 K": 0.17, "150 K": 0.252, "200 K": 0.316, "250 K": 0.364, "300 K": 0.399, "400 K": 0.444, "500 K": 0.47, "600 K": 0.485}, "vibrational_entropy_at_300_k_j_per_k_and_mole_of_atoms": 20.3, "zero_point_energy_mev_per_atom": 67.4}, "vibrations": {"method": "Our sums over the same harmonic r²SCAN+rVV10 modes and Allen–Feldman diffusivities of our DFT code, with the cells pooled. A participation ratio is 1 where all atoms share a mode's energy equally.", "known_error": "They weren't checked against measurements. In four cells of various glasses, VASP's wavenumbers agreed within about 5 cm⁻¹ (root mean square). So small a cell describes the lowest band poorly, and overstates a localised mode's participation ratio.", "columns": ["per cent of the modes", "their mean diffusivity in mm²/s", "per cent of the conductivity at 300 K", "their mean participation ratio at Γ", "per cent of the infrared intensity at Γ, by the Born charges of every cell"], "by_wavenumber_per_cm": {"0 to 50": [1.7, 0.863, 5.9, 0.16, 0.3], "50 to 100": [7.5, 0.509, 15.6, 0.27, 1.2], "100 to 150": [10.5, 0.435, 18.3, 0.32, 2.1], "150 to 200": [9.7, 0.379, 14.3, 0.37, 4.1], "200 to 250": [9.4, 0.312, 11.0, 0.4, 6.2], "250 to 300": [8.1, 0.246, 7.2, 0.38, 7.7], "300 to 350": [6.6, 0.215, 4.8, 0.34, 7.8], "350 to 400": [5.4, 0.198, 3.4, 0.26, 8.4], "400 to 450": [5.3, 0.21, 3.3, 0.25, 11.5], "450 to 500": [5.7, 0.249, 3.9, 0.26, 14.2], "500 to 550": [6.4, 0.256, 4.1, 0.26, 10.4], "550 to 600": [5.6, 0.231, 2.9, 0.23, 8.6], "600 to 650": [5.5, 0.224, 2.5, 0.21, 6.8], "650 to 700": [4.9, 0.175, 1.6, 0.18, 4.8], "700 to 750": [4.0, 0.122, 0.8, 0.12, 3.3], "750 to 800": [2.8, 0.075, 0.3, 0.07, 2.2], "800 to 850": [0.8, 0.029, 0.0, 0.03, 0.6], "850 to 900": [0.1, 0.028, 0.0, 0.03, 0.1]}}, "dielectric_response": {"method": "Perturbation theory in r²SCAN+rVV10 by our DFT code, on a shifted 2×2×2 mesh, with the ions' part from the harmonic modes at Γ. One soft mode can dominate that part in a cell, so these are medians over every cell.", "known_error": "These weren't themselves checked against measurements. In 356 oxide cells both constants were a median 2% above those of a method in VASP, whose static constant erred by about 25% against measured oxides. That one was 1.6 to 1.8 times too high for five of nine films with much La or Zr, and only 0.4 to 0.6 of the four highest measured constants, those of Nb₂O₅, SrTa₂O₆, LaLuO₃ and a bismuth borate.", "electronic_dielectric_constant": 4.14, "static_dielectric_constant": 15.1, "mean_born_charges_e": {"Ga": 3.01, "In": 3.33, "O": -2.06, "Sn": 4.04}}, "run_times": ["r²SCAN+rVV10 relaxation, perturbation theory with a field and Allen–Feldman sums in our DFT code, 6 runs (102 atoms): 616 to 743 s each on 16 vCPUs (AMD EPYC)."]}